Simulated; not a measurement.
{"formula": "Ba3BiIr2O9", "space_group": "C2/c", "property": "orbital make-up of the electronic states", "method": {"name": "r²SCAN, with Löwdin's projections of the states", "program": "our DFT code", "known_error": "In our tests on 61 crystals, our DFT code and VASP agreed within 0.05 eV on a centre and 1 point on a share nine times in ten, but another choice of orbitals often changes a share by 10 to 60% of itself, and typically moves a centre by 0.1 eV, or by 0.3 for an early metal's d and 0.7 for a metal's p."}, "notes": ["Our DFT code projects the states on free atoms' orbitals, made orthogonal by Löwdin's method, and our own script averages over energy, so counts and shares are approximate.", "A shell's centre is the mean energy of the middle 80% of its filled states, over all its element's atoms, and its marks are the means around their 10% and 90% points. Its count includes its share of the bonds, so a formally empty shell has one too.", "What a shell has below the lowest energy that is counted, as in the 2s bands of N, O and F, is left out, so its count can be short.", "Energies are from the valence-band top, and states are counted down to −12 eV, or −17 for Ba 5p and Bi 6s. A shell may have gaps between its marks, so its centre is a mean and needn't be a level. Weight in a distant band can pull a mark far out, and the centre too.", "The shares of the highest filled and the lowest empty state are means over any states that are degenerate with them. Those within 0.3 eV can differ, since a flatter band nearby can outweigh that state.", "The rest of the states lies in shells that aren't named, such as most elements' outer s, or in no orbital, as between the atoms. Most metals' empty p shells aren't projected on, so their neighbours' counts and shares take in part of that weight.", "The empty d shell of Ba is projected on for the shares, and not for the counts.", "The d shell of Ba is wide enough to take in part of the neighbours' states, so its weight in the filled states can be too high.", "These states are calculated without spin–orbit coupling, which would split Ba 5p, Bi 6p and Ir 5d, and could mix or swap the make-up of the band edges.", "The remaining notes are on the crystal's structure and ground state.", "r²SCAN can choose the wrong magnetic order, or give one to a crystal that really has none."], "caution": "The crystal's structure or ground state is in some doubt; see the notes after the results.", "structure": {"cell": {"a": 5.988, "b": 10.214, "c": 14.777, "beta": 92.25}, "sites": [["Ba", "4e", 0, 0.0056, 0.25], ["Ba", "8f", 0.0077, 0.3338, 0.5931], ["Bi", "4a", 0, 0, 0], ["Ir", "8f", 0.0158, 0.3354, 0.1665], ["O", "4e", 0, 0.4931, 0.25], ["O", "8f", 0.0384, 0.1735, 0.0955], ["O", "8f", 0.1948, 0.4039, 0.4277], ["O", "8f", 0.232, 0.0928, 0.9], ["O", "8f", 0.2422, 0.2676, 0.2619]], "relaxed_in": "r²SCAN", "starting_structure": "a measured one from the Crystallography Open Database"}, "values": {"filled_shells": {"Ba 5p": {"electrons_per_atom": 5.9, "centre_eV": -12.1, "lower_mark_eV": -12.3, "upper_mark_eV": -11.3}, "Bi 6s": {"electrons_per_atom": 1.7, "centre_eV": -8.48, "lower_mark_eV": -10.7, "upper_mark_eV": -1.2}, "Bi 6p": {"electrons_per_atom": 1.2, "centre_eV": -5.32, "lower_mark_eV": -6.9, "upper_mark_eV": -2.2}, "Ir 5d": {"electrons_per_atom": 6.5, "centre_eV": -4.09, "lower_mark_eV": -7.0, "upper_mark_eV": -0.3}, "O 2p": {"electrons_per_atom": 5.0, "centre_eV": -3.52, "lower_mark_eV": -6.5, "upper_mark_eV": -1.3}}, "shares_within_0.3_eV_of_the_valence_band_top_percent": {"Ir 5d": 49, "O 2p": 45, "Ba 5d": 3, "the rest": 2}, "shares_within_0.3_eV_of_the_conduction_band_bottom_percent": {"Ir 5d": 49, "O 2p": 45, "Ba 5d": 3, "Bi 6p": 1, "the rest": 2}, "shares_of_the_highest_filled_state_percent": {"O 2p": 50, "Ir 5d": 45, "Ba 5d": 3, "the rest": 2}, "shares_of_the_lowest_empty_state_percent": {"Ir 5d": 51, "O 2p": 40, "Ba 5d": 5, "Bi 6p": 1, "the rest": 3}}, "ground_state": {"method": "r²SCAN", "program": "our DFT code", "energy_above_hull_meV_per_atom": 7, "magnetic_order": "antiferromagnetic"}, "notes_on_the_results": {"notes": ["The highest energy at which Ba 5p holds most of the states is −11.83 eV, and the next band begins 1.05 eV above that.", "The remaining notes are on the crystal's structure and ground state.", "In r²SCAN, a gap as narrow as this crystal's is often half the real one, or less."]}, "run_times": {"this_property": ["Our DFT code, r²SCAN single point with density of states, 2 runs (30 atoms, 108 k-points, 484-point k-mesh for the density of states, spin-polarised): 6.1 to 6.5 min each on 16 vCPUs (AMD EPYC).", "Of these, the runs added for the analysis of the shells (methods run: r²SCAN) used 98 vCPU-minutes.", "Of these, the runs added for the analysis of the band edges (methods run: r²SCAN) used 1.7 vCPU-hours.", "A calculation may also rest on runs that weren't added for it."]}}